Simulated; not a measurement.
{"formula": "Sr2RhSbO6", "space_group": "P2_1/c", "property": "point defect", "of": {"defect": "Sb on Rh's site"}, "method": {"name": "r²SCAN supercell at one k-point, searched from several starting structures in PBEsol, corrected for its size, and set against HSE06's band edges", "program": "VASP 6.6.1, with our DFT code for the band edges and the permittivity, and pydefect 0.10.1 for the correction"}, "notes": ["Charges from +2 to 0 were calculated, in a supercell of 80 atoms whose images lie 11.2 Å apart. There, at one mean-value k-point, away from Γ, VASP relaxed nine defect structures with PBEsol, and then, with r²SCAN, the best at each charge that the defect held. A relaxation stops, often at its first step in the second functional, once it is predicted to gain under 4 meV more in the first or 8 meV in the second, and that gain is counted. One that runs out of steps may have up to 50 meV left. The size correction (after Kumagai and Oba) uses a static permittivity of 14.4 to 15.7 by axis.", "Only the nearest neighbours are listed, so longer bonds may be left out."], "caution": "Some of these results are doubtful; see the notes after them.", "values": {"host_band_gap_eV": 2.03, "stable_charges": [2, 1], "further_charges_may_be_stable": true, "transition_levels": [{"charges": "+2/+1", "above_valence_band_eV": null, "below_conduction_band_eV": null}], "formation_energy_with_fermi_level_at_valence_band_top_eV": {"+2": -1.81, "+1": null}, "formation_energy_with_fermi_level_in_mid_gap_eV": 0.22, "growth_for_these_energies": {"favours_the_defect": "most", "chemical_potentials_from_elements_at_0_K_eV": {"Sb": -2.46, "Rh": 0.0}, "in_equilibrium_with": ["the phases into which the crystal would decompose, in its place", "elemental Rh", "solid SrRh₂O₄ (structure by analogy)", "solid Sr₆Sb₂O₁₁ (structure by analogy)", "solid Sr₂Sb₂O₇ from the Materials Project"]}, "opposite_growth": {"chemical_potentials_from_elements_at_0_K_eV": {"Sb": -3.14, "Rh": -0.41}, "in_equilibrium_with": ["the phases into which the crystal would decompose, in its place", "solid SrRh₂O₄ (structure by analogy)", "solid Sr₆Sb₂O₁₁ (structure by analogy)", "solid Sr₂Sb₂O₇ from the Materials Project", "solid Sr₆Rh₅O₁₅ from the Materials Project"], "adds_to_formation_energy_eV": 0.27}}, "structure": {"cell": {"a": 5.649, "b": 5.61, "c": 9.743, "beta": 125.35}, "sites": [["Sr", "4e", 0.2438, 0.0292, 0.7491], ["Rh", "2a", 0, 0, 0], ["Sb", "2d", 0.5, 0, 0.5], ["O", "4e", 0.1867, 0.2125, 0.464], ["O", "4e", 0.253, 0.7211, 0.464], ["O", "4e", 0.3238, 0.0086, 0.255]], "relaxed_in": "r²SCAN", "starting_structure": "a calculated one from the Alexandria database"}, "ground_state": {"method": "r²SCAN", "program": "our DFT code", "energy_above_hull_meV_per_atom": 19, "magnetic_order": "none"}, "notes_on_the_results": {"notes": ["Aligned by the mean electrostatic potential, HSE06's valence-band top lies 1.05 eV below r²SCAN's, and its conduction-band bottom 0.19 eV above r²SCAN's, whose gap is 0.79 eV with the supercell's settings. These values leave out spin–orbit coupling, which narrows the ground state's gap by 0.04 eV. Unless it is said below, a deep level stays put while those edges move, so its depth changes by that edge's shift.", "The level (+2/+1) isn't settled: at a charge of +1, not every starting structure settled in the search for a distortion that traps its electron. It isn't known whether the defect can turn negative.", "At a charge of +2, it has 6 O at 1.98 Å, where Rh had 6 O at 2.07 Å.", "These energies put the crystal 19 meV per atom above its competing phases of other formulas, which is within the functional's error, so it is taken as level with them, which narrows the chemical potentials' range or fixes them.", "These further numbers aren't settled. With a calculated band mass of 1.7 free-electron masses, a hydrogen-like model would bind the electron at a charge of +1 by roughly 0.4 eV, though it doesn't hold for so tight an orbit.", "Whether a charge more negative than +1 is stable isn't known, since that turns on an energy that this method can't give.", "These numbers aren't settled, and are only for information. With the Fermi level at the valence-band top, the formation energy came out at −0.03 eV or less at a charge of +1 and 1.90 eV or less at 0. A bound isn't a run's energy, but that of the next charge with a weakly bound carrier added.", "O₂ is taken as no richer than at 1000 K and 1 bar, and all else is at 0 K. With the Fermi level less than 0.90 eV above the valence-band top its energy is below zero, so it would form until it had pushed the Fermi level back.", "The remaining notes are on the crystal's structure and ground state.", "In our tests on compounds of Rh, Ir, Pd, Pt or Au with oxygen or a halogen, so narrow a gap in r²SCAN was typically 45 to 65% narrower than HSE06's, which may itself be too wide."], "on_the_method": {"known_error": "This sort of defect wasn't checked systematically, but donors' levels deeper than 0.1 eV were 0.4 eV from measured ones on average, and anion vacancies' 0.6 eV; formation energies were 0.5 eV off for Schottky and Frenkel pairs, nearly all in halides, and a like calculation of neutral oxygen vacancies was 0.8 eV off."}}, "run_times": {"this_property": ["Our DFT code, r²SCAN single point (20 atoms, 36 k-points): 11 s on 4 vCPUs (Intel Xeon).", "Our DFT code, HSE06 single point with band energies (20 atoms, 75 k-points, bands at 1 k-point): 3.1 min on 16 vCPUs (Intel Xeon).", "Our DFT code, r²SCAN single point with band energies (20 atoms, 80 k-points, bands at 4 k-points): 16 s on 4 vCPUs (Intel Xeon).", "Our DFT code, r²SCAN DFPT Γ-point phonons, permittivity and Born charges with their ground state (20 atoms, 96 k-points, further k-points of its own for the field's response): 2.6 min on 16 vCPUs (Intel Xeon).", "pydefect, finite-size charge corrections, 6 runs: 2 to 3 s each on 4 vCPUs (AMD EPYC), summing to 14 s.", "Its runs, timed or not, include those on the perfect crystal, and any on an element, but not those behind its hull of competing phases."]}}